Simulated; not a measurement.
{"material": "amorphous SiO₂/largely crystalline HfO₂ with an oxide layer of 75% Ge and 25% Ce", "family": "dipole layers between amorphous silica and largely crystalline hafnia", "design": {"dopant": "Ge", "codopant": "Ce", "share": 25}, "added_cations_1e14_per_cm2": {"Ce": 1.81, "Ge": 5.44}, "method": "Learned potentials made this structure. NEP89 quenched the two films, and PET-MAD relaxed them, and then, with every mass set to 25 u, melted the middle of the stack at 5000 K, held it at 3200 K for 4.5 ps, cooled it to 1400 K in 9 ps and then to 100 K, and relaxed it. r²SCAN at 500 eV (PAW, Γ point, dipole correction) then relaxed it for up to 12 steps, towards 0.12 eV/Å. Atoms tagged 0 stayed where the potentials put them, and those tagged 2 moved as one body. The undoped stacks' and crystalline oxides' values were calculated beforehand in the DFT code, with the same PAW files. A threshold shift is the vacuum step of a blank, which is the same stack with a layer of HfO₂, less this stack's.", "check_against_measurements": "This method missed its check: for six elements, differences between mean shifts were 0.32 V off, where 0.25 was allowed and predicting no change gives 0.44. That supports a large change's direction, and not its size. The other quantities are unchecked. No measured shift was compared for Ce. No measured shift was compared for Ge.", "limits": "There is no silicon channel, gate metal or fixed charge, and the layer was put at the interface by hand. The potentials have no explicit long-range electrostatics. PET-MAD's energies favour large dipoles more than r²SCAN's do, so it probably exaggerates differences between layers. The slab's free faces can set its gap. The melt's height is fixed by an assumed volume for each oxide, which the added thickness mostly repeats.", "note": "This is one small glass. Its step scatters from glass to glass by 0.6 to 1.2 V, depending on the layer, so only the mean of many is a prediction. A state's shares are as the DFT code divides it among the atoms, and another division would give other shares.", "zero_of_the_shifts": "The blank only adds HfO₂ to HfO₂, which should shift nothing, yet its vacuum step lies 0.26 ± 0.05 V from that of the stack with no layer, for an unknown cause. So the zero of these shifts is unsure by about that much, and those from the blank were mostly more negative than the measured ones.", "threshold_shift_of_all_cells_V": {"mean": -0.281, "standard_error": 0.07, "cells": 121, "mean_from_the_stack_with_no_layer": -0.006}, "r2SCAN": {"vacuum_step_hafnia_less_silica_eV": -1.139, "slab_gap_eV": 0.885, "highest_filled_state_shares": {"O": 0.94, "Si": 0.0, "Hf": 0.05, "Ge": 0.0, "Ce": 0.0}, "lowest_empty_state_shares": {"O": 0.03, "Si": 0.0, "Hf": 0.0, "Ge": 0.0, "Ce": 0.97}, "threshold_shift_V": -0.686, "largest_force_left_eV_per_angstrom": 0.074, "dopants": {"Ce": {"effective_coordination_number": 4.36, "oxygen_bond_angstrom": 2.164, "share_of_its_oxygens_on_Si": 0.3, "share_of_its_oxygens_on_Hf": 0.6}, "Ge": {"effective_coordination_number": 3.95, "oxygen_bond_angstrom": 1.752, "share_of_its_oxygens_on_Si": 0.39, "share_of_its_oxygens_on_Hf": 0.48}}, "Si_O_Si_bridges": 41, "oxygens_on_one_Si": 14, "O_O_bonds": 0}, "structure_from_the_learned_potentials": {"cell_angstrom": [10.5, 10.5, 29.0], "elements": "O Si O O O O O O Si Si O O O Si O O O Si O O Si O O O Si Si O Si Si Si Si O O O O O O Si Si O Si O Si O O O O O Si Si O O O Si O O O Si O O Si O Si O O Si Si O O O O O Hf O O O Hf O O O O O O O O O Hf O Hf O O O O O O O Hf O O O O O Hf O Hf O O O Hf O Hf Hf Hf O O O Hf O Hf Hf O O O Hf Hf O Hf O Hf O O Hf O O O Hf O Hf Hf Hf O Hf O O Ge O O O Ce Ge O O O O O Ge O O O O Ce O Ge O O Ge O Ge", "tags": "110000110001111101010001101100011000100010010101110001001001010101101000212111222211222212122122111221111212222212121111211221222122111112122111111111111111111111111111", "positions_angstrom": [[6.381, 6.631, 12.285], [0.74, 1.166, 9.2], [7.84, 9.416, 5.622], [8.157, 5.403, 7.412], [1.144, 0.239, 5.869], [3.814, 4.537, 5.61], [5.755, 9.762, 15.749], [6.92, 0.932, 9.584], [5.002, 1.686, 6.145], [2.759, 5.348, 6.572], [5.724, 2.92, 5.399], [2.882, 3.436, 11.137], [7.162, 8.825, 10.146], [4.78, 9.277, 14.561], [8.761, 2.819, 12.247], [4.61, 7.682, 14.534], [7.448, 3.324, 8.92], [9.34, 4.225, 11.603], [1.737, 1.59, 7.991], [10.398, 7.535, 17.482], [8.158, 5.497, 5.784], [0.932, 2.723, 5.671], [3.029, 6.828, 5.991], [9.171, 4.651, 10.001], [1.599, 0.188, 11.901], [9.995, 9.21, 8.675], [9.893, 8.585, 10.164], [4.583, 0.031, 11.873], [6.322, 9.556, 6.188], [4.019, 7.942, 6.606], [8.679, 4.283, 8.462], [5.225, 5.811, 9.993], [8.715, 5.444, 12.441], [1.177, 5.092, 6.471], [6.14, 9.698, 7.806], [0.122, 8.522, 5.626], [0.451, 4.224, 11.921], [4.744, 5.787, 8.468], [5.435, 4.437, 5.853], [9.903, 0.354, 8.724], [5.102, 5.873, 11.615], [5.652, 0.36, 5.528], [0.051, 3.935, 6.249], [5.124, 4.321, 12.126], [9.838, 3.474, 7.644], [5.112, 2.93, 9.928], [8.956, 8.503, 7.662], [3.735, 6.654, 12.063], [1.355, 3.011, 11.384], [6.25, 2.283, 9.004], [4.578, 7.365, 8.043], [5.369, 8.294, 5.775], [9.338, 4.465, 5.295], [9.75, 0.262, 16.15], [8.583, 6.984, 5.384], [2.973, 9.179, 6.516], [0.552, 2.53, 10.046], [1.333, 9.26, 6.473], [5.412, 1.902, 7.69], [1.377, 0.136, 10.308], [9.041, 8.372, 6.04], [8.989, 4.222, 18.221], [1.845, 1.586, 6.372], [6.874, 1.793, 14.203], [5.596, 4.886, 7.416], [4.442, 3.061, 11.371], [6.279, 9.947, 9.414], [3.397, 1.702, 5.962], [1.4, 1.724, 12.388], [3.217, 5.222, 8.155], [0.969, 8.95, 8.03], [6.674, 5.241, 5.155], [6.478, 7.784, 23.419], [2.018, 0.86, 18.496], [10.435, 6.045, 23.792], [7.011, 0.7, 17.852], [9.093, 7.546, 15.832], [5.177, 8.152, 18.219], [2.376, 9.541, 23.84], [5.181, 9.533, 23.789], [2.695, 4.286, 22.016], [10.476, 4.297, 21.829], [7.273, 7.352, 16.51], [6.514, 9.552, 19.812], [2.377, 6.036, 23.834], [7.951, 0.787, 22.028], [6.477, 0.784, 23.416], [7.623, 9.538, 23.845], [5.147, 4.413, 19.362], [10.482, 0.788, 21.832], [8.387, 7.557, 13.872], [10.427, 2.548, 23.783], [2.701, 0.786, 22.024], [1.119, 9.269, 19.341], [5.232, 7.778, 21.831], [7.954, 7.791, 22.035], [3.082, 9.489, 18.502], [9.817, 1.016, 17.655], [2.653, 7.843, 17.433], [5.224, 4.283, 21.823], [2.371, 2.54, 23.834], [8.618, 9.602, 16.326], [5.521, 0.731, 19.696], [9.334, 9.727, 20.209], [7.356, 5.218, 16.876], [10.484, 7.802, 21.84], [5.222, 5.013, 17.237], [7.948, 4.292, 22.022], [3.815, 6.035, 22.306], [7.618, 2.538, 23.834], [9.066, 6.041, 22.319], [1.227, 4.29, 23.412], [9.922, 7.87, 19.557], [5.23, 0.78, 21.828], [9.246, 2.355, 20.114], [5.18, 6.029, 23.784], [6.018, 7.447, 19.844], [3.913, 9.693, 20.238], [6.86, 9.14, 17.608], [10.308, 4.444, 19.696], [5.176, 2.536, 23.781], [9.238, 6.061, 20.295], [4.361, 6.069, 20.162], [1.233, 7.791, 23.422], [1.228, 0.79, 23.417], [7.135, 3.153, 16.791], [3.817, 9.537, 22.311], [7.623, 6.034, 23.843], [9.061, 2.541, 22.309], [9.484, 1.308, 14.924], [10.433, 9.549, 23.803], [3.812, 2.537, 22.305], [3.984, 2.348, 20.198], [6.713, 5.63, 19.093], [6.437, 2.662, 19.514], [3.591, 4.496, 16.237], [0.584, 9.818, 15.748], [6.473, 4.285, 23.411], [0.204, 0.633, 19.667], [9.07, 9.541, 22.323], [2.702, 7.789, 22.027], [8.117, 2.36, 18.386], [3.276, 9.959, 14.855], [6.735, 5.152, 14.827], [3.314, 6.764, 13.778], [1.798, 7.599, 14.238], [0.756, 9.782, 12.976], [3.394, 5.19, 14.395], [8.494, 8.654, 11.753], [2.665, 2.398, 19.038], [4.66, 1.64, 12.111], [3.955, 2.642, 15.724], [9.091, 5.642, 15.921], [4.933, 10.061, 10.362], [8.482, 0.067, 12.534], [7.483, 6.01, 13.565], [1.031, 6.03, 19.235], [4.459, 0.48, 17.998], [3.37, 3.758, 18.248], [1.757, 5.255, 16.641], [5.721, 1.61, 15.984], [5.368, 9.803, 13.106], [1.677, 9.345, 14.448], [3.062, 10.071, 12.126], [1.131, 2.796, 19.752], [1.45, 6.625, 17.615], [8.025, 7.937, 18.844], [8.416, 1.552, 13.471]]}, "structure_after_r2SCAN": {"cell_angstrom": [10.5, 10.5, 29.0], "elements": "O Si O O O O O O Si Si O O O Si O O O Si O O Si O O O Si Si O Si Si Si Si O O O O O O Si Si O Si O Si O O O O O Si Si O O O Si O O O Si O O Si O Si O O Si Si O O O O O Hf O O O Hf O O O O O O O O O Hf O Hf O O O O O O O Hf O O O O O Hf O Hf O O O Hf O Hf Hf Hf O O O Hf O Hf Hf O O O Hf Hf O Hf O Hf O O Hf O O O Hf O Hf Hf Hf O Hf O O Ge O O O Ce Ge O O O O O Ge O O O O Ce O Ge O O Ge O Ge", "tags": "110000110001111101010001101100011000100010010101110001001001010101101000212111222211222212122122111221111212222212121111211221222122111112122111111111111111111111111111", "positions_angstrom": [[6.429, 6.687, 12.169], [0.722, 1.195, 9.19], [7.84, 9.416, 5.622], [8.157, 5.403, 7.412], [1.144, 0.239, 5.869], [3.814, 4.537, 5.61], [5.871, 9.863, 15.53], [6.919, 0.939, 9.588], [5.002, 1.686, 6.145], [2.759, 5.348, 6.572], [5.724, 2.92, 5.399], [2.886, 3.529, 11.042], [7.059, 8.824, 10.116], [4.844, 9.34, 14.418], [8.806, 2.86, 12.101], [4.632, 7.751, 14.402], [7.448, 3.324, 8.92], [9.379, 4.288, 11.541], [1.737, 1.59, 7.991], [10.45, 7.602, 17.212], [8.158, 5.497, 5.784], [0.932, 2.723, 5.671], [3.029, 6.828, 5.991], [9.186, 4.724, 9.956], [1.588, 0.269, 11.878], [9.995, 9.21, 8.675], [9.872, 8.588, 10.153], [4.539, 0.095, 11.785], [6.322, 9.556, 6.188], [4.019, 7.942, 6.606], [8.679, 4.283, 8.462], [5.292, 5.803, 9.953], [8.757, 5.489, 12.398], [1.177, 5.092, 6.471], [6.14, 9.698, 7.806], [0.122, 8.522, 5.626], [0.483, 4.308, 11.862], [4.744, 5.787, 8.468], [5.435, 4.437, 5.853], [9.903, 0.354, 8.724], [5.128, 5.926, 11.556], [5.652, 0.36, 5.528], [0.051, 3.935, 6.249], [5.114, 4.382, 12.094], [9.838, 3.474, 7.644], [5.122, 2.963, 9.907], [8.956, 8.503, 7.662], [3.783, 6.781, 11.914], [1.371, 3.089, 11.323], [6.251, 2.291, 9.0], [4.578, 7.365, 8.043], [5.369, 8.294, 5.775], [9.338, 4.465, 5.295], [9.821, 0.385, 15.957], [8.583, 6.984, 5.384], [2.973, 9.179, 6.516], [0.541, 2.572, 10.014], [1.333, 9.26, 6.473], [5.412, 1.902, 7.69], [1.361, 0.175, 10.295], [9.041, 8.372, 6.04], [8.998, 4.372, 17.936], [1.845, 1.586, 6.372], [6.863, 1.851, 13.958], [5.596, 4.886, 7.416], [4.427, 3.131, 11.33], [6.229, 9.982, 9.39], [3.397, 1.702, 5.962], [1.448, 1.816, 12.34], [3.217, 5.222, 8.155], [0.969, 8.95, 8.03], [6.674, 5.241, 5.155], [6.498, 7.943, 23.112], [2.047, 1.005, 18.193], [10.454, 6.204, 23.485], [7.055, 0.834, 17.597], [9.11, 7.61, 15.632], [5.22, 8.277, 17.939], [2.396, 9.7, 23.532], [5.201, 9.692, 23.482], [2.715, 4.445, 21.708], [10.495, 4.456, 21.522], [7.309, 7.438, 16.308], [6.535, 9.69, 19.514], [2.397, 6.194, 23.526], [7.971, 0.946, 21.721], [6.497, 0.943, 23.108], [7.643, 9.697, 23.538], [5.133, 4.539, 19.104], [10.502, 0.947, 21.525], [8.359, 7.658, 13.709], [10.447, 2.708, 23.476], [2.72, 0.945, 21.717], [1.151, 9.414, 19.029], [5.252, 7.937, 21.524], [7.973, 7.95, 21.728], [3.106, 9.64, 18.18], [9.837, 1.169, 17.43], [2.688, 7.96, 17.146], [5.244, 4.442, 21.516], [2.391, 2.699, 23.527], [8.719, 9.694, 16.09], [5.541, 0.87, 19.402], [9.369, 9.881, 19.907], [7.354, 5.305, 16.659], [10.503, 7.961, 21.532], [5.252, 5.015, 16.968], [7.967, 4.451, 21.715], [3.835, 6.194, 21.999], [7.638, 2.696, 23.527], [9.085, 6.2, 22.012], [1.247, 4.449, 23.105], [9.966, 8.02, 19.278], [5.25, 0.939, 21.521], [9.256, 2.529, 19.834], [5.2, 6.188, 23.477], [6.047, 7.572, 19.561], [3.923, 9.865, 19.918], [6.918, 9.276, 17.361], [10.326, 4.587, 19.409], [5.196, 2.695, 23.474], [9.277, 6.208, 19.988], [4.378, 6.228, 19.864], [1.253, 7.95, 23.115], [1.248, 0.949, 23.11], [7.235, 3.23, 16.464], [3.836, 9.696, 22.004], [7.643, 6.193, 23.536], [9.08, 2.7, 22.002], [9.516, 1.42, 14.738], [10.453, 9.708, 23.496], [3.831, 2.696, 21.998], [4.002, 2.496, 19.893], [6.715, 5.742, 18.813], [6.434, 2.811, 19.17], [3.595, 4.575, 15.966], [0.748, 10.069, 15.698], [6.493, 4.444, 23.104], [0.247, 0.777, 19.386], [9.089, 9.7, 22.016], [2.721, 7.948, 21.72], [8.157, 2.494, 18.108], [3.373, 10.053, 14.773], [6.614, 5.242, 14.656], [3.314, 6.888, 13.615], [1.823, 7.741, 14.094], [0.738, 9.914, 12.974], [3.368, 5.282, 14.139], [8.418, 8.683, 11.68], [2.667, 2.54, 18.748], [4.586, 1.696, 12.064], [3.946, 2.724, 15.462], [9.044, 5.702, 15.568], [4.848, 10.149, 10.26], [8.515, 0.122, 12.394], [7.504, 6.06, 13.47], [1.112, 6.12, 18.972], [4.5, 0.629, 17.684], [3.34, 3.926, 17.985], [1.767, 5.372, 16.342], [5.733, 1.741, 15.769], [5.397, 9.837, 12.941], [1.751, 9.48, 14.382], [3.037, 10.105, 12.094], [1.141, 2.921, 19.481], [1.513, 6.72, 17.356], [8.074, 8.058, 18.58], [8.438, 1.612, 13.31]]}, "run_times": ["melt and quench of 2 cells with the learned potential PET-MAD, 64 runs (168 atoms): 2,099 to 6,248 s each on 4 vCPUs (AMD EPYC, Intel Xeon).", "r²SCAN relaxation, 127 runs (168 atoms): 336 to 10,335 s each on 16 vCPUs (AMD EPYC, Intel Xeon).", "HSE06 single point, 4 runs (168 atoms): 605 to 1,280 s each on 16 vCPUs (AMD EPYC, Intel Xeon)."]}